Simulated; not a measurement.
{"formula": "PbCePa2O8", "space_group": "I-4m2", "property": "relaxed structure and formation energy", "method": {"name": "r²SCAN", "program": "dft", "known_error": "On compounds of Pa to Cm in our tests, with or without rVV10, it missed over 50 measured formation enthalpies by 0.07 to 0.08 eV per atom and 147 volumes by 2.2% on average. Its competing phases and elements may have used any of our builds. Put on one zero, their energies agreed within 0.13 meV per atom in nine of ten, but about one magnetic run in fifty ended in another state."}, "notes": ["A learned potential took the relaxation's first steps, and DFT finished it. No distortion of lower symmetry was looked for, except any that an order of spins or orbitals brings, so the crystal may be unstable against one.", "The values with spin–orbit coupling rest on a further run, with no atom moved. All the others leave it out. With Pa to Cm we haven't tested the coupling's effect on the formation energy against measurement, and it can differ much between functionals and between programs.", "The hull is built from a list of measured and predicted phases of these elements, in the same method. Most of those were relaxed by a learned potential and then loosely by DFT, which in a few left the potential's cell as it was.", "In our tests the cohesive energies of Th to Cm missed by up to 1 eV per atom.", "Without spin–orbit coupling, which lowers free atoms of Tl, Pb, Bi and Po, the cohesive energy is too high.", "A label such as Pa1 counts that element's sites, in the structure's order.", "The formation energy is relative to fcc Pb, fcc Ce, tetragonal Pa and O₂ molecules.", "Our list of phases has no other structure of this formula, so none was compared.", "Few compounds of Pa have been made, so a missing competing phase is likelier than usual.", "Protactinium has no stable isotope, so this crystal is radioactive.", "Where empty 5f levels set the gap, that in r²SCAN can be far narrower than a hybrid functional's, and we haven't tested it against measurement."], "caution": "Some of these results are doubtful; see the notes after them.", "structure": {"cell": {"a": 5.5, "c": 10.855}, "sites": [["Pb", "2a", 0, 0, 0], ["Ce", "2c", 0, 0.5, 0.25], ["Pa", "2b", 0, 0, 0.5], ["Pa", "2d", 0, 0.5, 0.75], ["O", "16j", 0.2294, 0.2393, 0.6299]], "relaxed_in": "r²SCAN", "before_relaxation": {"source": "a calculated one from the Alexandria database", "space_group": "I-4m2", "cell": {"a": 5.531, "c": 10.911}, "sites": [["Pb", "2a", 0, 0, 0], ["Ce", "2c", 0, 0.5, 0.25], ["Pa", "2b", 0, 0, 0.5], ["Pa", "2d", 0, 0.5, 0.75], ["O", "16j", 0.229, 0.2392, 0.63]]}}, "values": {"formation_energy_eV_per_atom": -3.393, "energy_above_hull_meV_per_atom": 23, "cohesive_energy_eV_per_atom": 6.92, "band_gap_eV": 0.43, "gap_is_direct": false, "least_direct_gap_eV": 0.55, "density_g_per_cm3": 9.48, "volume_Å3_per_atom": 13.68, "magnetic_order": "none", "formation_energy_with_spin_orbit_eV_per_atom": -3.38, "band_gap_with_spin_orbit_eV": 0.33, "least_direct_gap_with_spin_orbit_eV": 0.4, "dimensions_of_bonding": 3, "is_polar": false, "nearest_neighbours_Å": {"Pa–O": 2.3, "Ce–O": 2.38, "Pb–O": 2.5}, "neighbours": {"Pb": "8 O at 2.50 Å [PbO₈ cube]", "Ce": "8 O at 2.38 Å [CeO₈ cube]", "Pa1": "8 O at 2.30 Å [PaO₈ cube]", "Pa2": "8 O at 2.31 Å [PaO₈ cube]", "O": "2 Pa at 2.30 and 2.31 Å, 1 Ce at 2.38 Å and 1 Pb at 2.50 Å"}, "shortest_distances_of_other_pairs_Å": {"Pb–Ce": 3.86, "Pb–Pa": 3.86, "Ce–Pa": 3.86, "Pa–Pa": 3.86}, "lowest_mixture_of_other_formulas": [{"formula": "PbPa2O6", "space_group": "P-3m1", "share_of_atoms": 0.75, "formation_energy_eV_per_atom": -3.316, "structure_is_by_analogy": true}, {"formula": "CeO2", "space_group": "Fm-3m", "share_of_atoms": 0.25, "formation_energy_eV_per_atom": -3.718, "structure_is_from": "the Materials Project"}], "energy_above_that_mixture_meV_per_atom": 23}, "notes_on_the_results": {"notes": ["With a gap as narrow as this crystal's, r²SCAN can put the wrong valley lowest, as it does in Ge.", "Through its 8 O, Pb shares edges with 4 Ce and 8 Pa. Through its 8 O, Ce shares edges with 4 Pb and 8 Pa. Through its 8 O, each Pa shares edges with 4 Pb, 4 Ce and 4 Pa.", "No moments survive from a start with parallel spins.", "The band gap is indirect, from the zone-boundary point k = (0.5, 0.5, 0.5) to Γ. The least direct gap lies at the zone-boundary point k = (0.5, 0.5, 0.5). Here k is in the reciprocal axes of the conventional cell.", "Spin–orbit coupling changes the gap by at most a third, and on average narrows the direct gaps by under a third of the least one, so the bands are taken not to be inverted by it."]}, "run_times": {"relaxation_and_ground_state": ["The learned potential PET-MAD, first guess at the structure, which DFT may not use (12 atoms): 21 s on 4 vCPUs (Intel Xeon).", "r²SCAN single point, 4 runs (12 atoms): from 5 s (75 k-points) to 19 s (256 k-points) on 4 vCPUs, summing to 54 s.", "r²SCAN relaxation (12 atoms, 147 k-points, 6 steps): 13 s on 4 vCPUs (AMD EPYC).", "r²SCAN single point with band energies, 2 runs (12 atoms, 147 k-points): 13 s (bands at 6 k-points) and 28 s (bands at 91 k-points) on 4 vCPUs (Intel Xeon).", "r²SCAN+SOC single point with band energies, 2 runs (12 atoms, 75 k-points): 6 s (bands at 10 k-points) and 12 s (with a search for the band edges over many further k-points) on 16 vCPUs (AMD EPYC).", "Together these used 13 vCPU-minutes."]}}